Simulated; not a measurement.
{"material": "amorphous Si₇₅P₂₅ oxide", "nominal_atomic_percent": {"O": 68.0, "P": 8.0, "Si": 24.0}, "how_its_cells_were_made": "The learned potential PET-MAD-S 1.6 cooled 6 melts of about 100 atoms (starting temperature 4100 to 4500 K) at 91 to 99 K/ps, with its pressure corrected to DFT's, to 45% of their starting temperature, and then to 300 K in a few ps. VASP, in r²SCAN+rVV10 without spin, then relaxed each glass's atoms and volume at 0 K. Springs kept the hot anions from pairing. So fast a quench leaves more disorder than a real glass has, and the composition may really crystallise or unmix.", "cell": "Number 4 of 6. One cell's values scatter about the glass's.", "atoms_in_the_cell": {"O": 68, "P": 8, "Si": 24}, "structure": {"method": "A learned potential's quench, last relaxed in r²SCAN+rVV10 by our DFT code.", "cubic_cell_side_angstrom": 11.191, "positions_angstrom": {"O": [[7.89, 7.24, 3.47], [1.62, 1.84, 6.41], [6.76, 8.63, 10.57], [5.85, 7.75, 8.35], [4.87, 4.72, 0.78], [2.8, 6.72, 4.88], [10.07, 5.72, 3.7], [7.81, 10.09, 7.56], [6.14, 3.55, 5.9], [3.29, 3.22, 4.94], [8.98, 9.92, 0.95], [1.44, 5.07, 8.83], [2.27, 11.15, 2.83], [7.71, 4.42, 4.1], [0.08, 5.68, 0.92], [10.33, 1.29, 6.52], [1.42, 8.05, 6.8], [6.3, 6.19, 5.29], [3.48, 10.84, 4.97], [8.67, 1.31, 1.21], [6.41, 6.18, 10.3], [10.74, 3.6, 7.75], [5.13, 1.94, 3.68], [0.13, 1.33, 1.67], [7.11, 0.87, 5.16], [5.14, 4.53, 3.93], [3.49, 3.51, 2.54], [7.61, 10.87, 2.95], [5.4, 10.47, 6.65], [3.02, 10.36, 7.44], [0.23, 9.44, 0.29], [3.54, 2.61, 0.14], [1.8, 6.74, 2.67], [4.32, 9.62, 10.82], [0.41, 1.04, 4.23], [10.03, 7.82, 2.08], [8.75, 5.6, 1.46], [5.92, 10.81, 9.24], [10.27, 6.13, 7.83], [2.26, 8.28, 10.15], [4.05, 5.12, 9.57], [4.13, 1.34, 6.61], [8.85, 10.14, 5.18], [10.18, 8.95, 7.18], [10.07, 3.37, 0.42], [8.26, 7.39, 9.08], [8.43, 2.95, 6.5], [10.65, 3.62, 5.24], [4.35, 7.11, 2.94], [1.04, 5.47, 6.32], [8.15, 7.79, 6.13], [4.19, 7.19, 0.03], [3.28, 6.25, 7.37], [9.73, 3.05, 2.93], [4.65, 10.2, 2.81], [6.56, 9.14, 4.67], [3.25, 3.61, 7.57], [0.86, 4.27, 3.03], [0.72, 9.78, 8.8], [2.7, 8.79, 1.35], [2.42, 4.82, 0.89], [2.62, 8.87, 3.84], [6.68, 1.4, 7.59], [10.84, 7.61, 9.85], [0.77, 10.48, 6.12], [9.49, 5.38, 10.16], [11.0, 10.14, 2.74], [6.58, 10.93, 0.55]], "P": [[3.34, 8.5, 0.08], [6.76, 7.5, 9.47], [3.6, 3.79, 0.98], [4.35, 3.15, 3.79], [3.01, 7.36, 3.47], [6.46, 4.69, 4.8], [3.37, 10.25, 3.48], [3.93, 10.97, 6.49]], "Si": [[7.07, 2.15, 6.2], [4.88, 5.81, 10.74], [7.43, 10.58, 4.49], [0.7, 8.81, 10.09], [2.12, 6.69, 6.33], [10.36, 9.29, 1.51], [0.26, 5.04, 7.69], [9.71, 6.67, 9.23], [8.76, 9.24, 6.53], [10.57, 4.17, 3.75], [3.05, 2.54, 6.41], [6.5, 10.99, 7.77], [9.15, 6.6, 2.7], [5.89, 10.02, 10.62], [0.51, 0.82, 5.82], [9.87, 4.98, 0.46], [3.01, 5.0, 8.36], [1.29, 5.37, 1.93], [7.16, 7.6, 4.86], [9.95, 2.23, 1.56], [7.94, 11.07, 1.41], [10.01, 2.87, 6.51], [0.56, 9.34, 7.24], [0.66, 0.31, 2.83]]}}, "density": {"method": "The volume that VASP's r²SCAN+rVV10 gave after the learned potential's quench.", "known_error": "It was 4% from the measured density (root mean square) in 45 oxide glasses and dense films.", "g_per_cm3": 2.38}, "thermal_conductivity": {"method": "Calculated by the harmonic theory of Allen and Feldman, in r²SCAN+rVV10 without spin, by our plane-wave PAW DFT code. That relaxed the cell's atoms again at its volume, to 0.003 eV/Å, and found its force constants by perturbation theory, at 500 eV and Γ. They were interpolated to 4×4×4 wavevectors, with the long-ranged forces of the Born charges. A mode's diffusivity sums its couplings to the others by the heat flux, and we gave that sum's delta function a Gaussian's standard deviation of 1.5 meV, which is four spacings of the lower half of the modes. The modes have Bose–Einstein statistics, and the structure is frozen at every temperature. Anharmonicity, the long free paths of sound waves, any electrons' heat and a film's interfaces are left out.", "known_error": "It usually reads low, and it failed its check on films. For about 55 bulk oxide glasses at room temperature, it gave a median 0.8 of the measured value, and 0.65 to 1.1 for eight in ten. About a quarter of those were measured as diffusivities, which we multiplied by our own heat capacities. For 19 oxide and nitride films the median was 0.8 too, but that range was 0.5 to 1.6, and it predicted the changes between one laboratory's films no better than assuming none. In–Zn and In–Ga–Zn oxides read 0.45 to 0.75, and no oxide of Hf or Zr could be checked. Other temperatures are nearly unchecked, and the cold values can be much lower still, as Si₃N₄'s was at 100 K.", "at_300_k_w_per_m_k": 0.873, "along_x_y_and_z_at_300_k_w_per_m_k": [0.816, 0.989, 0.815], "by_temperature_w_per_m_k": {"100 K": 0.429, "150 K": 0.598, "200 K": 0.718, "250 K": 0.806, "300 K": 0.873, "400 K": 0.967, "500 K": 1.03, "600 K": 1.07}}, "dielectric_response": {"method": "Perturbation theory in r²SCAN+rVV10 by our DFT code, on a shifted 2×2×2 mesh, with the ions' part from the harmonic modes at Γ. One soft mode can dominate that part in a cell.", "known_error": "These weren't themselves checked against measurements. In 356 oxide cells both constants were a median 2% above those of a method in VASP, whose static constant erred by about 25% against measured oxides. That one was 1.6 to 1.8 times too high for five of nine films with much La or Zr, and only 0.4 to 0.6 of the four highest measured constants, those of Nb₂O₅, SrTa₂O₆, LaLuO₃ and a bismuth borate.", "electronic_dielectric_constant": 2.24, "static_dielectric_constant": 4.24, "mean_born_charges_e": {"O": -1.57, "P": 3.47, "Si": 3.3}}, "run_times": ["r²SCAN+rVV10 relaxation, perturbation theory with a field and Allen–Feldman sums in our DFT code (100 atoms): 396 s on 16 vCPUs (AMD EPYC)."]}